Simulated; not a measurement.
{"formula": "Y3ScO6", "space_group": "Cmc2_1", "property": "second-order optical susceptibility", "method": {"name": "r²SCAN perturbation theory to third order, for the electrons at low frequency with the ions held", "program": "The DFT code, with our own scripts for the figures over directions", "known_error": "In our tests on 17 crystals with gaps over 1.5 eV in r²SCAN, a main entry was typically 15% from the one measured with infrared light and at worst 3 times it, in NaNO₂, and small entries were far rougher."}, "notes": ["The response has local fields but no excitons, and keeps r²SCAN's own gap, which is about 4.3 eV on its k-mesh, though a mesh can miss the band edges.", "d is half of χ⁽²⁾, in Voigt's notation with x, y and z along a, b and c. Symmetry, and Kleinman's at low frequency, gives the entries that aren't listed, and all change sign in the inverted crystal.", "A powder's d is Kurtz and Perry's root mean square over orientations, which ignores phase matching. The largest d is a size, without its sign.", "Miller's ratio is the powder's d over the cube of the mean linear susceptibility.", "The remaining notes are on the crystal's structure and ground state.", "The gap in r²SCAN is typically 20 to 30% too narrow, by our tests."], "caution": "The crystal's structure or ground state is in some doubt; see the notes after the results.", "values": {"powder_d_pm_per_V": 2.79, "largest_d_with_pump_and_harmonic_polarised_alike_pm_per_V": 4.28, "light_polarised_for_that_d": "along c", "d_pm_per_V": {"d33": -4.28, "d31": 3.5, "d32": 1.79}, "refractive_indices_for_light_polarised": {"along a": 1.994, "along b": 1.988, "along c": 2.044}, "miller_ratio_pm_per_V": 0.1}, "structure": {"cell": {"a": 8.909, "b": 10.938, "c": 5.533}, "sites": [["Y", "4a", 0, 0.1028, 0], ["Y", "8b", 0.1998, 0.3874, 0.053], ["Sc", "4a", 0, 0.3388, 0.57], ["O", "4a", 0, 0.2775, 0.2254], ["O", "4a", 0, 0.4825, 0.8346], ["O", "8b", 0.1557, 0.2477, 0.7494], ["O", "8b", 0.1608, 0.0147, 0.2743]], "relaxed_in": "r²SCAN", "starting_structure": "a calculated one from the Alexandria database"}, "ground_state": {"method": "r²SCAN", "program": "dft", "energy_above_hull_meV_per_atom": 66, "magnetic_order": "none"}, "notes_on_the_results": {"notes": ["The remaining notes are on the crystal's structure and ground state.", "The crystal lies 66 meV per atom above another structure of this formula, one built by analogy with a form of Ho₃ScO₆, in space group R-3."]}, "run_times": {"this_property": ["r²SCAN DFPT Raman tensors and χ⁽²⁾ with their ground state (20 atoms, 3×3×3 k-mesh, 36-point k-mesh for the density and further k-points of its own for the field's response): 60 s on 16 vCPUs (AMD EPYC)."]}}